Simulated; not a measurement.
{"formula": "ScCoAl2", "space_group": "Cmcm", "property": "electric field gradients and quadrupole couplings", "method": {"name": "r²SCAN", "program": "dft", "known_error": "In our tests on 74 crystals, 83 quadrupole couplings of various elements lay typically 10% from the measured ones, and within 25% four times in five, though small ones can be far off."}, "notes": ["The gradients are for atoms at rest. Vzz is the tensor's principal value of largest size. A coupling is the size of eQVzz/h, for the isotope's tabulated quadrupole moment Q (Stone, IAEA, INDC(NDS)-0833, 2021).", "The remaining notes are on the crystal's structure and ground state.", "r²SCAN puts the magnetic metals Cr, Fe and Co too low in energy beside many of their compounds, so one that has been made can seem unstable, most of all where that element is among its competing phases."], "caution": "Some of these results are doubtful; see the notes after them.", "structure": {"cell": {"a": 3.955, "b": 9.331, "c": 6.808}, "sites": [["Sc", "4c", 0, 0.0639, 0.25], ["Co", "4c", 0, 0.7878, 0.25], ["Al", "8f", 0, 0.348, 0.0537]], "relaxed_in": "r²SCAN", "starting_structure": "a calculated one from the Alexandria database"}, "values": {"sites": {"Sc": {"Vzz_1e21_V_per_m2": -4.18, "asymmetry": 0.64, "isotope": "45Sc", "quadrupole_coupling_size_MHz": 22.2, "highest_NQR_line_MHz": 4.56}, "Co": {"Vzz_1e21_V_per_m2": -1.48, "asymmetry": 0.74, "isotope": "59Co", "quadrupole_coupling_size_MHz": 15.0, "highest_NQR_line_MHz": 3.03}, "Al": {"Vzz_1e21_V_per_m2": 2.06, "asymmetry": 0.18, "Vzz_axis": "along b", "isotope": "27Al", "quadrupole_coupling_size_MHz": 7.31, "highest_NQR_line_MHz": 2.18}}}, "ground_state": {"method": "r²SCAN", "program": "dft", "energy_above_hull_meV_per_atom": 29, "magnetic_order": "none"}, "notes_on_the_results": {"notes": ["By Löwdin's projections, Al's p orbital along the axis of Vzz holds 0.78 electrons, and the two across it 0.85 each on average. These counts move charge from anions to cations, so they compare only between sites with like neighbours, and to about 0.03 electron. In our tests an imbalance of under 0.2 electron followed the gradient poorly.", "At Sc and Co, a coarser mesh of k-points may change the gradient by up to a quarter, or by 0.04 × 10²¹ V/m² where it is small.", "The remaining notes are on the crystal's structure and ground state.", "Another structure of this formula, one from Alexandria in space group Pnma, lies 14 meV per atom below the crystal."]}, "run_times": {"this_property": ["r²SCAN single point with electric field gradients, 2 runs (8 atoms): 8 s (1,470 k-points) and 38 s (3,240 k-points) on 16 vCPUs.", "r²SCAN single point (8 atoms, 800 k-points): 24 s on 4 vCPUs (Intel Xeon).", "Together these used 14 vCPU-minutes."]}}